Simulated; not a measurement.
{"formula": "Sn2Nb2O7", "space_group": "C2/m", "property": "refractive index and optical absorption", "method": {"name": "r²SCAN by independent particles, moved to HSE06's gap, without excitons, local fields, phonons or spin–orbit coupling", "program": "dft", "known_error": "In our tests on 54 crystals with direct gaps over 1.2 eV, it missed the refractive index measured below the gap by 3% on average, while Abbe numbers were about a quarter too high, and absorption near the edge was often only half the measured."}, "notes": ["The onsets share the error of HSE06's gap. In our tests on 25 oxides of early transition metals to which it gave 2 to 4 eV, HSE06 missed the measured gap, mostly an edge of absorption, by 0.4 eV on average, and was usually too wide.", "Coordinates of k are in the reciprocal axes of the conventional cell.", "The remaining notes are on the crystal's structure and ground state.", "The gap in r²SCAN is typically 20 to 30% too narrow, by our tests."], "structure": {"cell": {"a": 8.043, "b": 7.209, "c": 5.433, "beta": 93.94}, "sites": [["Sn", "4g", 0, 0.2641, 0], ["Nb", "4i", 0.2417, 0, 0.5007], ["O", "2c", 0, 0, 0.5], ["O", "4i", 0.3871, 0, 0.7972], ["O", "8j", 0.1977, 0.3111, 0.7021]], "relaxed_in": "r²SCAN", "starting_structure": "a calculated one from the Alexandria database"}, "values": {"refractive_index_at_long_wavelengths": 2.37, "electronic_permittivity": 5.63, "refractive_index_at_589_nm": 2.52, "refractive_index_at_589_nm_by_polarisation": {"perpendicular to the bc plane": 2.42, "along b": 2.56, "along c": 2.57}, "birefringence_at_long_wavelengths": 0.111, "birefringence_at_589_nm": 0.144, "abbe_number": null, "onset_of_direct_absorption_at_1_per_μm_eV": 2.75, "onset_above_band_gap_eV": 0.23, "onset_of_direct_absorption_at_10_per_μm_eV": 3.18, "direct_absorption_at_589_nm_per_μm": 0, "efficiency_of_an_ideal_solar_cell_0.5_μm_thick_by_direct_absorption_percent": 7.0}, "ground_state": {"method": "r²SCAN", "program": "dft", "energy_above_hull_meV_per_atom": 100, "magnetic_order": "none"}, "notes_on_the_results": {"notes": ["Every transition is moved up by 0.62 eV, which makes the least direct gap 2.75 eV, as in HSE06. The band gap in HSE06 is 2.52 eV, and without phonons nothing is absorbed between the two.", "The transition across r²SCAN's least direct gap, at a point near k = (0.41, 0, 0.35), is weak: its Kane energy 2|p|²/m is 0.15 eV, as a mean over polarisations. The first transition at that point whose mean Kane energy is 1 eV or more lies 1.15 eV higher.", "Some polarisation reaches 1 per μm at 2.75 eV, and at 2.97 eV all of them do, a spread of 0.23 eV. The first polarisation lies at 28° from c and the last at 25° from a, 89° apart.", "Up to 10 eV, the mean ε₂, smoothed, has peaks of 3.7 at 3.7 eV and 8.1 at 6.8 eV.", "The mean index rises by 0.1562 from 656 to 486 nm, for an Abbe number of 9.7, which doesn't count, since the crystal absorbs at or near those wavelengths.", "Sunlight (AM1.5G) offers 5.9 mA/cm² above the band gap of 2.52 eV, of which a film 500 nm thick on a mirror, with no reflection at its front, absorbs 3.4 by direct transitions. With only the radiative loss of a perfect absorber with that gap, a film's efficiency would be 7.0%."]}, "run_times": {"this_property": ["HSE06 single point with band energies (11 atoms, 75 k-points, bands at 6 k-points): 18 s on 16 vCPUs (AMD EPYC).", "r²SCAN single point with independent-particle optics, 2 runs (11 atoms, 108 k-points): 11 s (1 k-point for the optics, 27 empty bands) and 4.1 min (44 empty bands) on 4 vCPUs (AMD EPYC).", "Together these used 22 vCPU-minutes."]}}